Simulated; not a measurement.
{"formula": "Ba5Ag6", "space_group": "Cmmm", "property": "orbital make-up of the electronic states", "method": {"name": "r²SCAN, with Löwdin's projections of the states", "program": "our DFT code", "known_error": "In our tests on 61 crystals, our DFT code and VASP agreed within 0.05 eV on a centre and 1 point on a share nine times in ten, but another choice of orbitals often changes a share by 10 to 60% of itself, and typically moves a centre by 0.1 eV, or by 0.3 for an early metal's d and 0.7 for a metal's p."}, "notes": ["Our DFT code projects the states on free atoms' orbitals, made orthogonal by Löwdin's method, and our own script averages over energy, so counts and shares are approximate.", "A shell's centre is the mean energy of the middle 80% of its filled states, over all its element's atoms, and its marks are the means around their 10% and 90% points. Its count includes its share of the bonds, so a formally empty shell has one too.", "Energies are from the Fermi level, and states are counted down to −12 eV, or −17 for Ba 5p. A shell may have gaps between its marks, so its centre is a mean and needn't be a level. Weight in a distant band can pull a mark far out, and the centre too.", "Densities of states are of both spins, and are converged to about 5%, except beside narrow peaks and in dips. Those at the Fermi level are averaged over about 0.1 eV, so beside a steep edge they take in its tail.", "The rest of the states lies in shells that aren't named, such as most elements' outer s, or in no orbital, as between the atoms. Most metals' empty p shells aren't projected on, so their neighbours' counts and shares take in part of that weight.", "The empty d shell of Ba is projected on for the shares, and not for the counts.", "The d shell of Ba is wide enough to take in part of the neighbours' states, so its weight at the Fermi level can be too high.", "These states are calculated without spin–orbit coupling, which would split Ba 5p."], "structure": {"cell": {"a": 4.855, "b": 34.224, "c": 4.615}, "sites": [["Ba", "2a", 0, 0, 0], ["Ba", "4i", 0, 0.3869, 0], ["Ba", "4j", 0, 0.1981, 0.5], ["Ag", "4i", 0, 0.2743, 0], ["Ag", "4j", 0, 0.0852, 0.5], ["Ag", "4j", 0, 0.4595, 0.5]], "relaxed_in": "r²SCAN", "starting_structure": "a calculated one from the Alexandria database"}, "values": {"filled_shells": {"Ba 5p": {"electrons_per_atom": 6.0, "centre_eV": -14.42, "lower_mark_eV": -14.6, "upper_mark_eV": -14.3}, "Ag 4d": {"electrons_per_atom": 9.9, "centre_eV": -4.92, "lower_mark_eV": -5.5, "upper_mark_eV": -4.3}}, "states_at_the_fermi_level_per_eV_per_atom": 0.61, "mean_states_per_eV_per_atom_in_ranges_from_the_fermi_level": {"−1.5 to 0 eV": 0.37, "−0.3 to 0 eV": 0.6, "0 to 0.3 eV": 0.67, "0 to 1.5 eV": 1.12}, "shares_at_the_fermi_level_percent": {"Ba 5d": 61, "Ag 4d": 2, "the rest": 37}, "states_at_the_fermi_level_per_eV_per_atom_of_its_element": {"Ba 5d": 0.83, "Ag 4d": 0.024}}, "ground_state": {"method": "r²SCAN", "program": "our DFT code", "energy_above_hull_meV_per_atom": 10, "magnetic_order": "none"}, "notes_on_the_results": {"notes": ["Within 1.5 eV of the Fermi level the density of states, per eV and atom and averaged over about 0.1 eV, is highest (1.75) at +1.10 eV. Within 1.5 eV of the Fermi level it is lowest (0.13) at −1.25 eV."]}, "run_times": {"this_property": ["Our DFT code, r²SCAN single point with density of states, 2 runs (11 atoms, 8×8×8 k-mesh, 14×14×14 k-mesh for the density of states): 1.7 to 2.0 min each on 16 vCPUs (AMD EPYC).", "Of these, the runs added for the analysis of the shells (methods run: r²SCAN) used 27 vCPU-minutes.", "Of these, the runs added for the analysis of the Fermi level (methods run: r²SCAN) used 32 vCPU-minutes.", "A calculation may also rest on runs that weren't added for it."]}}